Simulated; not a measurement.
{"formula": "C8H8OS2", "space_group": "P-1", "property": "Bader charges", "method": {"name": "r²SCAN+rVV10, with Bader's analysis of the density", "program": "our DFT code", "known_error": "In our tests on over 100 crystals, our DFT code's and VASP's mean charges of an element differed by 0.01 e in the median, and by about 0.3 e at most, in perchlorates, where our DFT code's match a calculation with all the electrons."}, "notes": ["Sites are numbered by element in the order of the structure's list, and are given only where an element's atoms differ by 0.05 e or more.", "A Bader charge is not an oxidation state: in a salt it's usually smaller, and in an alloy it also counts how the atoms share the space.", "Our own script averages the atoms' charges, and gives any maximum of the density on a bond between two like atoms of a non-metal or metalloid to those atoms.", "The remaining notes are on the crystal's structure and ground state.", "In a crystal of molecules, the gap in r²SCAN+rVV10 was typically 35 to 45% narrower than by G₀W₀ in our tests."], "values": {"mean_charges_e": {"C": 0.06, "H": 0.04, "O": -1.15, "S": 0.17}, "charges_of_unlike_sites_e": {"C1": 0.03, "C2": 0.03, "C3": 0.03, "C4": 0.04, "C5": 0.82, "C6": 0.06, "C7": -0.23, "C8": -0.28, "H1": 0.03, "H2": 0.0, "H3": 0.02, "H4": 0.02, "H5": 0.04, "H6": 0.01, "H7": 0.03, "H8": 0.16, "S1": 0.25, "S2": 0.08}, "mean_basin_volumes_Å3": {"C": 9.2, "H": 6.5, "O": 15.7, "S": 25.0}}, "structure": {"cell": {"a": 6.689, "b": 8.034, "c": 8.1, "alpha": 82.22, "beta": 85.82, "gamma": 62.79}, "sites": [["C", "2i", 0.0884, 0.3084, 0.3682], ["C", "2i", 0.1311, 0.1998, 0.085], ["C", "2i", 0.1637, 0.3311, 0.188], ["C", "2i", 0.1925, 0.1055, 0.4415], ["C", "2i", 0.2171, 0.0458, 0.6125], ["C", "2i", 0.2524, 0.9986, 0.1617], ["C", "2i", 0.2729, 0.9631, 0.3383], ["C", "2i", 0.3426, 0.846, 0.0754], ["H", "2i", 0.0488, 0.7601, 0.9199], ["H", "2i", 0.0696, 0.4771, 0.1335], ["H", "2i", 0.0954, 0.6318, 0.6256], ["H", "2i", 0.1362, 0.3875, 0.4431], ["H", "2i", 0.1554, 0.1523, 0.7009], ["H", "2i", 0.1906, 0.2124, 0.9569], ["H", "2i", 0.3409, 0.299, 0.1864], ["H", "2i", 0.3383, 0.8534, 0.9405], ["O", "2i", 0.3069, 0.8734, 0.6677], ["S", "2i", 0.4049, 0.7287, 0.4229], ["S", "2i", 0.4693, 0.6272, 0.1849]], "relaxed_in": "r²SCAN+rVV10", "starting_structure": "a measured one from the Crystallography Open Database"}, "ground_state": {"method": "r²SCAN+rVV10", "program": "our DFT code", "energy_above_hull_meV_per_atom": 167, "magnetic_order": "none"}, "run_times": {"this_property": ["Our DFT code, r²SCAN+rVV10 single point with Bader charges (38 atoms, 120 k-points): 22 s on 16 vCPUs (AMD EPYC)."]}}